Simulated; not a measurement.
{"formula": "Ba3CuTi2O8", "space_group": "C2/m", "property": "a calculation that gave no result", "of": {"calculation": "magnetocrystalline anisotropy", "settings": {"functional": "r2SCAN", "self-consistent": false}}, "method": {"name": "magnetocrystalline anisotropy, for the crystal as relaxed in r²SCAN+U (U = 3 eV on Cu and 1.4 eV on Ti)", "program": "dft"}, "notes": ["The remaining notes are on the crystal's structure and ground state.", "In our tests on ten oxides and oxychlorides of divalent Cu, the gap in r²SCAN with a U missed measured ones by 0.4 eV on average, and was from 1.0 too narrow to 0.4 too wide.", "r²SCAN+U can choose the wrong magnetic order, or give one to a crystal that really has none.", "With a U, an order of the d orbitals can distort a crystal far more than it really does."], "caution": "The crystal's structure or ground state is in some doubt; see the notes after the results.", "structure": {"cell": {"a": 10.514, "b": 5.589, "c": 7.483, "beta": 95.03}, "sites": [["Ba", "2a", 0, 0, 0], ["Ba", "4i", 0.3306, 0, 0.649], ["Cu", "2c", 0, 0, 0.5], ["Ti", "4i", 0.3446, 0, 0.2176], ["O", "4i", 0.1853, 0, 0.2925], ["O", "4i", 0.3521, 0, 0.9813], ["O", "8j", 0.0748, 0.2414, 0.6721]], "relaxed_in": "r²SCAN+U (U = 3 eV on Cu and 1.4 eV on Ti)", "starting_structure": "a calculated one from the Alexandria database"}, "ground_state": {"method": "r²SCAN+U", "program": "dft", "energy_above_hull_meV_per_atom": 64, "magnetic_order": "ferromagnetic", "kind_of_order_is_decided_in_this_method": false}, "notes_on_the_results": {"notes": ["The anisotropy is not settled, since second variation couldn't be solved, and self-consistent runs alone aren't made for an order of so low a symmetry. The finest k-mesh has 48 points, with a smearing of 0.05 eV.", "The remaining notes are on the crystal's structure and ground state.", "The crystal's relaxation began in space group P-3m1 with 14 atoms in the primitive cell, and didn't keep that symmetry.", "The magnetic order is undecided, since the lowest states are too close to rank with confidence."]}, "run_times": {"this_calculation": ["r²SCAN single point with force-theorem magnetic anisotropy, stopped by an error (14 atoms, 48 k-points, spin-polarised): 28 s on 16 vCPUs (AMD EPYC).", "r²SCAN single point (14 atoms, 48 k-points, spin-polarised): 29 s on 4 vCPUs (AMD EPYC).", "pymatgen, Ewald sums of magnetic dipoles: 2 s on 4 vCPUs (AMD EPYC).", "Together these used 9.5 vCPU-minutes."]}}